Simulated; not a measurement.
{"formula": "Ti3O", "space_group": "P-31c", "property": "electron–phonon coupling and superconductivity", "method": {"name": "An attempt at harmonic phonons and their coupling to the electrons by linear response in r²SCAN, without spin–orbit coupling, and then at the isotropic Eliashberg equations, with an assumed μ* of 0.13, the conventional value (arXiv:cond-mat/9604124), which we take at the phonons' root mean square energy", "program": "dft"}, "notes": ["The DFT code relaxed the crystal again in r²SCAN, where its volume is the same. Linear response gave its harmonic phonons and their coupling to the electrons, on a mesh that stands for a supercell 14 Å wide. The electrons' smearing of 0.4 eV, with which the phonons were calculated, can hide a weak charge-density wave. For the sums over the Fermi surface, the phonons and their coupling were interpolated onto a much denser mesh.", "The remaining notes are on the crystal's structure and ground state.", "A real form can lie above another if it is made at high pressure or temperature. DFT can also misrank two forms, as r²SCAN puts rutile above anatase, and hcp Co above bcc."], "caution": "Some of these results are doubtful; see the notes after them.", "structure": {"cell": {"a": 5.133, "c": 9.467}, "sites": [["Ti", "12i", -0.0066, 0.3273, 0.6174], ["O", "2a", 0, 0, 0.25], ["O", "2c", "1/3", "2/3", 0.25]], "relaxed_in": "r²SCAN", "starting_structure": "a measured one from the Crystallography Open Database"}, "values": {"electron_phonon_coupling_lambda": null, "superconducting_temperature_K": null}, "ground_state": {"method": "r²SCAN", "program": "dft", "energy_above_hull_meV_per_atom": 6, "magnetic_order": "none"}, "notes_on_the_results": {"notes": ["No value is given. It is a semimetal or a poor metal, with a plasma energy of 1.5 eV in r²SCAN, whose few carriers depend too much on the functional and the mesh.", "The run's numbers follow all the same. They may be far off.", "Coupling: λ = 0.56, with 0.64 states per eV per atom at r²SCAN's Fermi level. The density of states is averaged over much less than 0.1 eV, and a mean over that range differs from it. The phonons that couple have a logarithmic mean of 20.1 meV and a root mean square of 26.1 meV, so λ⟨ω²⟩ = 384 meV². That product goes inversely as the mass of the atoms that move, so it weighs light atoms most, and compares the strength of scattering only between crystals of like masses. The highest phonon is 61.5 meV.", "Phonons under 22.6 meV give half of λ. By wavevector, the 33% of the zone that couples most strongly gives half. The three lowest of the 48 branches give 29%. By the atoms that move, Ti gives 0.52 and O gives 0.04.", "Transition: the isotropic Eliashberg equations give 2.5 K with an assumed repulsion of μ* = 0.13 at the phonons' root mean square energy, 3.9 K with 0.10 and 1.5 K with 0.16. McMillan's formula gives 2.9 K, and Allen and Dynes's 3.0 K.", "The anisotropic equations, which let the gap vary over the Fermi surface as it can in a clean crystal, and follow the density of states away from the Fermi level, give 2.8 K. At a quarter of that temperature, the middle 90% of the states at the Fermi level have gaps of 0.30 to 0.51 meV, a spread of 51% of their mean.", "The coupling makes the electrons 1 + λ = 1.56 times as heavy, and with that their heat capacity over the temperature is γ = 9.37 mJ/(mol K²) per formula unit. The bands alone give a plasma energy of E = 1.5 eV and a Fermi speed of v = 0.13 × 10⁶ m/s, in the mean over directions. Without defects, the London penetration depth is then ħc√(1 + λ)/E = 168 nm. Mitrović's fit gives a superconducting gap of Δ = 0.383 meV for the isotropic transition, and so a coherence length of ħv/(πΔ(1 + λ)) = 46.5 nm.", "With an eighth of the points on the mesh for the Fermi surface, λ comes out 22% lower, and the transition 1.8 K lower. That is usually mostly the coarser mesh's own error, and no error bar. The full mesh's density of states is within 3% of the converged one. The phonons' own mesh wasn't refined. At q = (0, 0, 0.5) and q = (0.5, 0, 0.5) in the reciprocal axes of the cell that is given, where a distortion would double the primitive cell, the phonons are merely interpolated, so an instability there could be missed.", "The Fermi level lies on a narrow peak, where the density of states is 28% above its mean over about 0.2 eV either way. The smeared phonons don't feel that peak, and scattering would wash it out, so λ may be too high.", "The remaining notes are on the crystal's structure and ground state.", "The crystal lies 6 meV per atom above another structure of this formula, one from our own calculations in space group Cmmm."], "on_the_method": {"known_error": "In our tests on 39 superconductors it gave 0.3 to 5.5 times the measured transition temperature, and typically 1.3 times, on 20 its λ was typically 1.5 times the value inferred from experiment, and a few metals that hardly superconduct, or don't, got transitions of up to 12 K. Those runs had passed the checks that this one failed."}}, "run_times": {"this_property": ["r²SCAN single point, 2 runs (16 atoms): 10 s (48 k-points) and 14 s (600 k-points) on 4 vCPUs.", "r²SCAN relaxation (16 atoms, 256 k-points, 2 steps): 17 s on 4 vCPUs (Intel Xeon 6975P-C).", "r²SCAN DFPT electron–phonon coupling with its ground state, Boltzmann resistivity and Eliashberg equations (16 atoms, 96 k-points, 12-point q-mesh, 2,592-point fine k- and q-mesh): 2.1 h on 60 vCPUs (AMD EPYC).", "Together these used 124 vCPU-hours."]}}